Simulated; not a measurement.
{"formula": "Rb3Na3ZnF8", "space_group": "R-3m", "property": "relaxed structure and formation energy", "method": {"name": "r²SCAN", "program": "dft", "known_error": "On oxides and halides in our tests, it missed measured formation enthalpies by 0.07 eV per atom and volumes by 1% on average. Its competing phases and elements may have used any of our builds. Put on one zero, their energies agreed within 0.13 meV per atom in nine of ten, but about one magnetic run in fifty ended in another state."}, "notes": ["A learned potential took the relaxation's first steps, and DFT finished it. No distortion of lower symmetry was looked for, except any that an order of spins or orbitals brings, so the crystal may be unstable against one.", "The hull is built from a list of measured and predicted phases of these elements, in the same method. Most of those were relaxed by a learned potential and then loosely by DFT, which in a few left the potential's cell as it was.", "A label such as F1 counts that element's sites, in the structure's order.", "The formation energy is relative to bcc Rb, bcc Na, hcp Zn and F₂ molecules.", "Our list of phases has no other structure of this formula, so none was compared.", "The gap of a halide in r²SCAN is typically 25 to 35% too narrow, by our tests."], "structure": {"cell": {"a": 6.835, "c": 18.757}, "sites": [["Rb", "9d", 0.5, 0, 0.5], ["Na", "9e", 0.5, 0, 0], ["Zn", "3a", 0, 0, 0], ["F", "6c", 0, 0, 0.2678], ["F", "18h", 0.1467, 0.8533, 0.0599]], "relaxed_in": "r²SCAN", "before_relaxation": {"source": "a calculated one from the Alexandria database", "space_group": "R-3m", "cell": {"a": 7, "c": 18.941}, "sites": [["Rb", "9d", 0.5, 0, 0.5], ["Na", "9e", 0.5, 0, 0], ["Zn", "3a", 0, 0, 0], ["F", "6c", 0, 0, 0.2667], ["F", "18h", 0.1463, 0.8537, 0.0605]]}}, "values": {"formation_energy_eV_per_atom": -2.819, "energy_above_hull_meV_per_atom": 77, "cohesive_energy_eV_per_atom": 3.75, "band_gap_eV": 5.33, "gap_is_direct": false, "least_direct_gap_eV": 5.36, "density_g_per_cm3": 3.56, "volume_Å3_per_atom": 16.87, "magnetic_order": "none", "dimensions_of_bonding": 3, "is_polar": false, "nearest_neighbours_Å": {"Zn–F": 2.07, "Na–F": 2.33, "Rb–F": 2.74}, "neighbours": {"Rb": "6 F at 2.74 Å", "Na": "6 F (2 at 2.33 and 4 at 2.38 Å) [NaF₆ octahedron, angles 73 to 107°]", "Zn": "6 F at 2.07 Å [ZnF₆ octahedron, angles 87 to 93°]", "F1": "3 Na at 2.33 Å and 3 Rb at 2.74 Å", "F2": "1 Zn at 2.07 Å, 2 Na at 2.38 Å and 2 Rb at 2.74 Å"}, "shortest_distances_of_other_pairs_Å": {"Rb–Rb": 3.42, "Na–Na": 3.42, "Na–Zn": 3.42, "Rb–Na": 3.7, "Rb–Zn": 3.7}, "lowest_mixture_of_other_formulas": [{"formula": "Rb2ZnF4", "space_group": "I4/mmm", "share_of_atoms": 0.467, "formation_energy_eV_per_atom": -2.856, "structure_is_from": "the Materials Project"}, {"formula": "NaF", "space_group": "Fm-3m", "share_of_atoms": 0.4, "formation_energy_eV_per_atom": -2.951, "structure_is_from": "the Materials Project"}, {"formula": "RbF", "space_group": "Fm-3m", "share_of_atoms": 0.133, "formation_energy_eV_per_atom": -2.87, "structure_is_from": "the Materials Project"}], "energy_above_that_mixture_meV_per_atom": 77}, "notes_on_the_results": {"notes": ["Through its 6 F, Na shares edges with 4 Na and 2 Zn. Through its 6 F, Zn shares edges with 6 Na. That count leaves out Rb.", "No moments survive from a start with parallel spins.", "The band gap is indirect, from the zone-boundary point k = (0, 0, 1.5) to Γ. The least direct gap lies at Γ. Here k is in the reciprocal axes of the conventional cell."]}, "run_times": {"relaxation_and_ground_state": ["The learned potential PET-MAD, first guess at the structure, which DFT may not use (15 atoms): 13 s on 4 vCPUs (Intel Xeon).", "r²SCAN single point, 2 runs (15 atoms): 15 s (50 k-points, spin-polarised) and 23 s (196 k-points) on 4 vCPUs (Intel Xeon).", "r²SCAN relaxation (15 atoms, 50 k-points, 4 steps): 15 s on 4 vCPUs (Intel Xeon).", "r²SCAN single point with band energies, 2 runs (15 atoms, 50 k-points): 8 s (bands at 6 k-points) and 19 s (bands at 32 k-points) on 4 vCPUs (Intel Xeon).", "Together these used 6.2 vCPU-minutes."]}}